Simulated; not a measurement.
{"formula": "LiIn", "space_group": "Fd-3m", "property": "sound speeds, the Debye temperature, and rough estimates of the thermal conductivity", "method": {"name": "Christoffel's equation for sound, starting from the crystal as relaxed in revPBE", "program": "dft", "run_in": "revPBE", "by_quantity": ["Debye temperature, longitudinal speed of sound, transverse speed of sound: revPBE, from the elastic constants"], "in_general": "The elastic constants, from strained cells in the ground state's own method, give the speeds and the Debye temperature. Cahill's model gives the conductivity of a glass, and Slack's formula a rough one for the crystal, with no scattering calculated and the anharmonicity guessed from Poisson's ratio. In our test on 51 measured crystals, with r²SCAN's elastic constants, Slack's was typically off by a factor of 2.6, either way. The ground state's own program gives the stresses. Our own scripts fit the elastic constants to them, and apply the published formulas."}, "values": {"longitudinal_sound_speed_of_a_polycrystal_in_km/s": 2.91, "shear_sound_speed_of_a_polycrystal_in_km/s": 1.28, "Debye_mean_of_the_sound_speeds_in_km/s": 1.18, "highest_sound_speed_in_any_direction_in_km/s": 3.54, "lowest_sound_speed_in_any_direction_in_km/s": 0.41, "acoustic_impedance_of_a_polycrystal_in_MRayl": 13.8, "Debye_temperature_from_the_elastic_constants_in_K": 127, "least_lattice_thermal_conductivity_at_300_K_by_Cahill's_model_in_W/(m_K)": 0.39, "lattice_thermal_conductivity_at_300_K_by_Slack's_formula_in_W/(m_K)": null}, "structure": {"origin_choice": 2, "cell": {"a": 6.981}, "sites": [["Li", "8a", 0.125, 0.125, 0.125], ["In", "8b", 0.375, 0.375, 0.375]], "relaxed_in": "revPBE", "starting_structure": "a measured one from the Crystallography Open Database"}, "notes_on_the_results": {"notes": ["Sound, from the elastic constants by the DFT code's revPBE: in a polycrystal 2.91 km/s lengthwise and 1.28 in shear, from a bulk modulus of 29.7 GPa, a shear modulus of 7.8 GPa and a density of 4.75 g/cm³. Its acoustic impedance is 13.8 MRayl.", "The three waves' speeds in km/s are 2.54, 2.17 and 2.17 along a. Over all directions they range from 0.41 to 3.54.", "Debye temperature: 127 K, from a mean speed of 1.18 km/s, which is over the single crystal's directions and weights the slowest waves most.", "Cahill's model gives 0.39 W/(m K) at 300 K for the conductivity that its lattice would have as a glass, which is roughly the least that it could have.", "In revPBE it is a metal, whose electrons carry and scatter heat, so Slack's estimate is left out."]}, "run_times": {"this_calculation": ["revPBE relaxation in a fixed cell for the elastic constants, 2 runs (4 atoms, 15×15×15 k-mesh, 3 steps): 9 s each on 16 vCPUs (AMD EPYC)."]}}